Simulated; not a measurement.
{"formula": "Sr6Al7O16F", "space_group": "I-42d", "property": "point defect", "of": {"defect": "La on Sr's site", "site": ["Sr", "8c", 0, 0, 0.2993]}, "method": {"name": "r²SCAN supercell at one k-point, searched from several starting structures in PBEsol, corrected for its size, and set against HSE06's band edges", "program": "VASP 6.6.1, with our DFT code for the band edges and the permittivity, and pydefect 0.10.1 for the correction"}, "notes": ["Charges from +1 to −1 were calculated, in a supercell of 60 atoms whose images lie 10.7 Å apart. There, at one mean-value k-point, away from Γ, VASP relaxed twelve defect structures with PBEsol, and then, with r²SCAN, the best at each charge that the defect held. A relaxation stops, often at its first step in the second functional, once it is predicted to gain under 4 meV more in the first or 8 meV in the second, and that gain is counted. One that runs out of steps may have up to 50 meV left. The size correction (after Kumagai and Oba) uses a static permittivity of 9.0 to 9.4 by axis. Of three sites it is on the one that is lowest at a charge of +1, by 0.14 and 0.29 eV in PBEsol. Its other charges were started only there, and on another site its levels may differ.", "The remaining notes are on the crystal's structure and ground state.", "The gap in r²SCAN is typically 20 to 30% too narrow, by our tests."], "caution": "Some of these results are doubtful; see the notes after them.", "values": {"host_band_gap_eV": 5.26, "stable_charges": [1, 0], "further_charges_may_be_stable": true, "transition_levels": [{"charges": "+1/0", "above_valence_band_eV": null, "below_conduction_band_eV": null}], "formation_energy_with_fermi_level_at_valence_band_top_eV": {"+1": -3.99, "0": null}, "formation_energy_with_fermi_level_in_mid_gap_eV": -1.36, "growth_for_these_energies": {"favours_the_defect": "most", "chemical_potentials_from_elements_at_0_K_eV": {"La": -1.48, "Sr": -0.74}, "in_equilibrium_with": ["solid Sr₃Al₄O₉ (structure by analogy)", "solid Sr₂Al₃O₆F (structure by analogy)", "solid Sr₃AlO₄F from the Materials Project", "solid Sr₆Al₇O₁₆ (structure by analogy)", "solid SrLaAlO₄ from our own calculations"]}, "unpaired_electrons": {"+1": 0, "0": 1}}, "structure": {"cell": {"a": 12.376, "c": 12.187}, "sites": [["Sr", "8c", 0, 0, 0.2993], ["Sr", "8d", 0.1057, 0.25, 0.125], ["Sr", "8d", 0.6403, 0.25, 0.125], ["Al", "4a", 0, 0, 0], ["Al", "8d", 0.3731, 0.25, 0.125], ["Al", "16e", 0.0163, 0.7301, 0.392], ["O", "16e", 0.0378, 0.2021, 0.7262], ["O", "16e", 0.048, 0.6021, 0.3373], ["O", "16e", 0.0669, 0.1907, 0.3119], ["O", "16e", 0.1474, 0.7153, 0.8309], ["F", "4b", 0, 0, 0.5]], "relaxed_in": "r²SCAN", "starting_structure": "a guess, made by putting other elements into another crystal's structure, and relaxing or resizing it with learned potentials"}, "ground_state": {"method": "r²SCAN", "program": "our DFT code", "energy_above_hull_meV_per_atom": 1, "magnetic_order": "none"}, "notes_on_the_results": {"notes": ["Aligned by the mean electrostatic potential, HSE06's valence-band top lies 0.79 eV below r²SCAN's, and its conduction-band bottom 0.30 eV above r²SCAN's, whose gap is 4.17 eV with the supercell's settings. Unless it is said below, a deep level stays put while those edges move, so its depth changes by that edge's shift.", "It isn't known whether the defect can turn negative.", "At a charge of +1, it has 1 F at 2.37 Å and 6 O at 2.40 to 2.74 Å, where Sr had 1 F at 2.45 Å and 6 O at 2.51 to 2.94 Å. At a charge of 0 the defect has the localised electron. 99% of its orbital is on one La. The La's bond to F, of 2.37 Å, lengthens by 0.14 Å, and its 6 bonds to O, of 2.40 to 2.74 Å, lengthen by between 0.06 and 0.24 Å.", "The following capture's numbers are only for information, and aren't settled, since the energy of one of its two charges isn't. At a charge of 0 the defect can capture a hole from the valence-band top, which frees 4.92 eV. The atoms then move, by 3.1 amu^½ Å in mass-weighted distance, and give 1.20 eV to phonons, so the emission peaks at 3.73 eV. Of that relaxation, 0.51 eV is the correction for the cell's size, mostly for the ions' polarisation beyond it. The motion and its forces are only those within the cell. By the forces that set off that motion, the phonons' mean energy is 55 meV, and so the Huang–Rhys factor is 22. That makes the band 0.60 eV wide at half its height in the cold, and 0.68 eV at 300 K. The two states' parabolas cross 2.9 eV up, which is the classical barrier to capture without light. Any error in HSE06's gap passes into these energies.", "Where La has a partly filled d or f shell, its levels are less sure, since r²SCAN misplaces such a shell. At a charge of −1 the extra electrons spread widely from each of the search's usual starting structures that settled in PBEsol, whose conduction band lies too low. So four distorted starting structures were relaxed again at a k-point where that band lies 0.64 eV higher. None gave a settled structure with those electrons localised in the gap. A DX centre isn't ruled out.", "At a charge of 0 the electron settles on La, whose empty 4f levels r²SCAN puts too low, so that charge's energy and levels aren't settled.", "These numbers aren't settled, and are only for information. With the Fermi level at the valence-band top, the formation energy came out at 0.93 eV at a charge of 0. A localised carrier's energy is from an orbital of the distorted cell without it, and moves with its band edge from r²SCAN to HSE06. Counted from the valence-band top, the runs put the level (+1/0) at 4.92 eV.", "F₂ and O₂ are taken as no richer than at 1000 K and 1 bar, and all else is at 0 K. With the Fermi level less than 3.99 eV above the valence-band top its energy is below zero, so it would form until it had pushed the Fermi level back.", "Only the nearest neighbours are listed, so longer bonds may be left out. HSE06 often makes so wide a gap too narrow, by a few tenths of an eV or, in the widest, by over 2 eV, so levels may lie further from one edge or both than is given, and one just inside the true gap may be missed. The edges' error also passes into the formation energies of charged states, and of those with a shallow or localised carrier."], "on_the_method": {"known_error": "Twenty donors' levels were 0.15 eV from measured ones on average, but the seven deeper than 0.1 eV were 0.4 off and the worst 1.4; formation energies were 0.5 eV off for Schottky and Frenkel pairs, nearly all in halides, and a like calculation of neutral oxygen vacancies was 0.8 eV off."}}, "run_times": {"this_property": ["Our DFT code, r²SCAN single point (60 atoms, 16 k-points): 46 s on 4 vCPUs (Intel Xeon).", "Our DFT code, HSE06 single point (60 atoms, 2×2×2 k-mesh): 3.4 min on 32 vCPUs (Intel Xeon).", "Our DFT code, r²SCAN single point with band energies (60 atoms, 3×3×3 k-mesh, bands at 4 k-points): 20 s on 16 vCPUs (Intel Xeon).", "Our DFT code, r²SCAN DFPT Γ-point phonons, permittivity and Born charges with their ground state (60 atoms, 16 k-points, further k-points of its own for the field's response): 4.0 min on 16 vCPUs (Intel Xeon).", "pydefect, finite-size charge corrections, 14 runs: 2 to 3 s each on 4 vCPUs, summing to 39 s.", "Its runs, timed or not, include those on the perfect crystal, and any on an element, but not those behind its hull of competing phases."]}}